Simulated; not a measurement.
{"formula": "Cd3GeSe2F6", "space_group": "C2/m", "property": "effective masses", "method": {"name": "r²SCAN without spin–orbit coupling or phonons, as the bare bands' conductivity masses, averaged over each edge's carriers at 300 K", "program": "The DFT code and BoltzTraP2 26.3.1", "known_error": "In our tests against HSE06 with spin–orbit coupling, r²SCAN's mean masses were 8% off for the electrons of 12 semiconductors and 13% off for the holes of nine, which were mostly too light."}, "notes": ["A carrier's mass is the harmonic mean over directions.", "The distance to the next band is the least at one k-point, among the states within 0.1 eV of the edge.", "Coordinates of k are in the reciprocal axes of the conventional cell.", "The remaining notes are on the crystal's structure and ground state.", "The gap of a halide in r²SCAN is typically 25 to 35% too narrow, by our tests."], "values": {"electron_mass_mₑ": 0.33, "electron_masses_by_direction_mₑ": {"along b": 0.28, "at 9° from the normal to the ab plane": 0.33, "at 9° from a": 0.39}, "electron_density_of_states_mass_mₑ": 0.32, "effective_density_of_conduction_states_at_300_K_per_cm3": 4.6e+18, "conduction_bottom_at": "Γ", "distance_to_the_next_conduction_band_eV": 1.96, "hole_mass_mₑ": 2.8, "hole_masses_by_direction_mₑ": {"at 4° from c": 1.2, "along b": 5.3, "at 4° from the normal to the bc plane": 14}, "hole_density_of_states_mass_mₑ": 5.8, "effective_density_of_valence_states_at_300_K_per_cm3": 3.5e+20, "valence_top_at": "near k = (1, 0.28, 0)", "distance_to_the_next_valence_band_eV": 0.01}, "structure": {"cell": {"a": 12.918, "b": 6.89, "c": 4.635, "beta": 93.38}, "sites": [["Cd", "2a", 0, 0, 0], ["Cd", "4f", 0.25, 0.25, 0.5], ["Ge", "2d", 0, 0.5, 0.5], ["Se", "4i", 0.1935, 0, 0.1223], ["F", "4i", 0.3821, 0, 0.6924], ["F", "8j", 0.057, 0.3099, 0.7275]], "relaxed_in": "r²SCAN", "starting_structure": "a calculated one from the Alexandria database"}, "ground_state": {"method": "r²SCAN", "program": "dft", "energy_above_hull_meV_per_atom": 49, "magnetic_order": "none"}, "run_times": {"this_property": ["r²SCAN single point with band energies, 5 runs (12 atoms, 48 k-points): from 9 s (bands at 287 k-points) to 19 s (bands at 320 k-points) on 16 vCPUs, summing to 66 s.", "BoltzTraP2, band interpolation and Boltzmann transport (12 atoms, 4 bands, 591 irreducible k-points): 6 s on 4 vCPUs (AMD EPYC).", "Together these used 18 vCPU-minutes."]}}